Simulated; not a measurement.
{"formula": "Ti12PtAl3", "space_group": "P4/mmm", "property": "altermagnetism and spin splitting", "method": {"name": "r²SCAN", "program": "dft", "known_error": "Its classing of a given order agreed with a second analysis for all 137 antiferromagnets in our tests, so it is as sure as the calculated order and structure."}, "notes": ["In the calculated order, spins are parallel out to 4.00 Å, and opposed in all of the Ti5–Ti5 pairs at 4.08 Å and in all of the Ti4–Ti5 pairs at 4.11 Å. An element's sites are numbered as they come in the structure. The real crystal's pattern can be another.", "The values leave out spin–orbit coupling."], "caution": "The crystal's structure or ground state is in some doubt; see the notes after the results.", "structure": {"cell": {"a": 4.001, "c": 16.419}, "sites": [["Ti", "1a", 0, 0, 0], ["Ti", "1b", 0, 0, 0.5], ["Ti", "2g", 0, 0, 0.2484], ["Ti", "4i", 0, 0.5, 0.1253], ["Ti", "4i", 0, 0.5, 0.3758], ["Pt", "1c", 0.5, 0.5, 0], ["Al", "1d", 0.5, 0.5, 0.5], ["Al", "2h", 0.5, 0.5, 0.2489]], "relaxed_in": "r²SCAN", "starting_structure": "a calculated one from the Alexandria database"}, "values": {"is_altermagnet": false, "largest_spin_moment_within_a_sphere_μB": 0.31, "best_other_order_less_best_altermagnet_meV_per_magnetic_atom": -0.5}, "ground_state": {"method": "r²SCAN", "program": "dft", "energy_above_hull_meV_per_atom": 66, "magnetic_order": "antiferromagnetic", "kind_of_order_is_decided_in_this_method": false}, "notes_on_the_results": {"notes": ["It isn't an altermagnet, since an inversion takes one spin's atoms to the other's, which makes the two spins' bands the same at every k-point. Of the orders that were searched, the best altermagnet lies within 4 meV per magnetic atom of it, which is too close to rank. That compares the best order of each sort on the structure and k-points of the search's rougher runs, and so leaves out what each gains by relaxing.", "The remaining notes are on the crystal's structure and ground state.", "The magnetic order is undecided, since the lowest states are too close to rank with confidence. DFT often gives a metal weak moments that the real one lacks, so this one's may not be real."]}}